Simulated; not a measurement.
{"formula": "Ba2SrO3", "space_group": "Fddd", "property": "electronic permittivity and Born charges", "method": {"name": "HSE06 perturbation theory, with the ions held, on the structure from r²SCAN", "program": "dft", "known_error": "In our tests of HSE06 on 19 crystals without moments, the electronic permittivity was typically 2% from the measured one, and at worst 35% too low."}, "notes": ["The indices and the reflectance, at normal incidence, hold well below the gap and above the vibrations, and the polarisability is by Clausius and Mossotti's relation. A single permittivity is a mean over directions, and the single index and the reflectance follow from the mean electronic permittivity. The principal indices are listed lowest first, and the birefringence is their spread.", "Tensors have x along a and y in the plane of a and b, and a Born tensor is that of the atom at its site's listed position, with a row for each direction of the field. An element's sites are numbered in the structure's order.", "The structure's stability wasn't tested in HSE06.", "The remaining notes are on the crystal's structure and ground state.", "The gap in r²SCAN is typically 20 to 30% too narrow, by our tests."], "values": {"electronic_permittivity": 3.6, "refractive_index": 1.9, "principal_refractive_indices": [1.896, 1.896, 1.898], "birefringence": 0.002, "reflectance_below_the_gap": 0.096, "electronic_polarisability_Å3_per_formula_unit": 13.2, "electronic_permittivity_tensor": [[3.6, 0, 0], [0, 3.6, 0], [0, 0, 3.59]], "born_charges_e": [{"site": "Ba1", "mean": 2.66, "tensor": [[2.75, -0.02, 0], [-0.01, 2.6, 0], [0, 0, 2.65]]}, {"site": "Ba2", "mean": 2.68, "tensor": [[2.61, 0.04, 0], [0.04, 2.76, 0], [0, 0, 2.68]]}, {"site": "Sr", "mean": 2.42, "tensor": [[2.43, 0, 0], [0, 2.41, 0], [0, 0, 2.41]]}, {"site": "O1", "mean": -2.6, "tensor": [[-2.5, 0, 0], [0, -2.82, -0.01], [0, -0.04, -2.49]]}, {"site": "O2", "mean": -2.58, "tensor": [[-2.65, 0, -0.22], [0, -2.47, 0], [-0.19, -0.01, -2.62]]}]}, "structure": {"origin_choice": 2, "cell": {"a": 7.67, "b": 10.831, "c": 22.971}, "sites": [["Ba", "16g", 0.125, 0.125, 0.0405], ["Ba", "16g", 0.125, 0.125, 0.3771], ["Sr", "16g", 0.125, 0.125, 0.5422], ["O", "16e", 0.3887, 0.125, 0.125], ["O", "32h", 0.1187, 0.3687, 0.7116]], "relaxed_in": "r²SCAN", "starting_structure": "a calculated one from the Alexandria database"}, "ground_state": {"method": "r²SCAN", "program": "dft", "energy_above_hull_meV_per_atom": 19, "magnetic_order": "none"}, "run_times": {"this_property": ["HSE06 single point (24 atoms, 15 k-points): 25 s on 16 vCPUs (Intel Xeon).", "HSE06 DFPT permittivity and Born charges with their ground state (24 atoms, 15 k-points, further k-points of its own for the field's response): 2.5 min on 32 vCPUs (Intel Xeon).", "Together these used 86 vCPU-minutes."]}}